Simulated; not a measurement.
{"material": "amorphous SiO₂/largely crystalline HfO₂ with an oxide layer of 75% Ta and 25% Ba", "family": "dipole layers between amorphous silica and largely crystalline hafnia", "design": {"dopant": "Ta", "codopant": "Ba", "share": 25}, "added_cations_1e14_per_cm2": {"Ba": 1.81, "Ta": 5.44}, "method": "Learned potentials made this structure. NEP89 quenched the two films, and PET-MAD relaxed them, and then, with every mass set to 25 u, melted the middle of the stack at 5000 K, held it at 3200 K for 4.5 ps, cooled it to 1400 K in 9 ps and then to 100 K, and relaxed it. r²SCAN at 500 eV (PAW, Γ point, dipole correction) then relaxed it for up to 12 steps, towards 0.12 eV/Å. Atoms tagged 0 stayed where the potentials put them, and those tagged 2 moved as one body. The undoped stacks' and crystalline oxides' values were calculated beforehand in the DFT code, with the same PAW files. A threshold shift is the vacuum step of a blank, which is the same stack with a layer of HfO₂, less this stack's.", "check_against_measurements": "This method missed its check: for six elements, differences between mean shifts were 0.32 V off, where 0.25 was allowed and predicting no change gives 0.44. That supports a large change's direction, and not its size. The other quantities are unchecked. No measured shift was compared for Ba.", "limits": "There is no silicon channel, gate metal or fixed charge, and the layer was put at the interface by hand. The potentials have no explicit long-range electrostatics. PET-MAD's energies favour large dipoles more than r²SCAN's do, so it probably exaggerates differences between layers. The slab's free faces can set its gap. The melt's height is fixed by an assumed volume for each oxide, which the added thickness mostly repeats.", "note": "This is one small glass. Its step scatters from glass to glass by 0.6 to 1.2 V, depending on the layer, so only the mean of many is a prediction. A state's shares are as the DFT code divides it among the atoms, and another division would give other shares.", "zero_of_the_shifts": "The blank only adds HfO₂ to HfO₂, which should shift nothing, yet its vacuum step lies 0.26 ± 0.05 V from that of the stack with no layer, for an unknown cause. So the zero of these shifts is unsure by about that much, and those from the blank were mostly more negative than the measured ones.", "threshold_shift_of_all_cells_V": {"mean": -0.51, "standard_error": 0.082, "cells": 127, "mean_from_the_stack_with_no_layer": -0.246}, "r2SCAN": {"vacuum_step_hafnia_less_silica_eV": -1.796, "slab_gap_eV": 3.391, "highest_filled_state_shares": {"Si": 0.04, "O": 0.92, "Hf": 0.0, "Ta": 0.0, "Ba": 0.04}, "lowest_empty_state_shares": {"Si": 0.01, "O": 0.32, "Hf": 0.06, "Ta": 0.61, "Ba": 0.0}, "threshold_shift_V": 0.012, "largest_force_left_eV_per_angstrom": 0.069, "dopants": {"Ba": {"effective_coordination_number": 3.87, "oxygen_bond_angstrom": 2.599, "share_of_its_oxygens_on_Si": 0.62, "share_of_its_oxygens_on_Hf": 0.12}, "Ta": {"effective_coordination_number": 5.07, "oxygen_bond_angstrom": 1.944, "share_of_its_oxygens_on_Si": 0.29, "share_of_its_oxygens_on_Hf": 0.57}}, "Si_O_Si_bridges": 42, "oxygens_on_one_Si": 12, "O_O_bonds": 0}, "structure_from_the_learned_potentials": {"cell_angstrom": [10.5, 10.5, 30.0], "elements": "Si Si Si O O Si O Si O O O O O Si O Si O Si O O O Si O O Si O O O O O Si Si Si O Si Si O Si O O O O Si O Si O O O O O Si Si O O O Si Si O O O Si O O Si O O O O O O O O O O Hf O Hf Hf Hf O O Hf O O O O O O Hf Hf O Hf Hf O O Hf Hf O O Hf Hf Hf O O O Hf O Hf O Hf Hf O O O O O Hf O O Hf O O O O O O O O O O Hf O O O O O Hf O O Hf O O O Hf O O O Ta O O O O Ba Ta O O O Ta O Ta Ta O O O O O Ba Ta O", "tags": "0111111110000101010111011111001000110011111001111100000000010000100101112111222211211221122121221212212121112212111211221111212112112221212222211111111111111111111111111", "positions_angstrom": [[6.223, 4.49, 6.626], [5.979, 4.322, 9.695], [8.379, 2.787, 10.701], [4.547, 3.599, 13.252], [6.162, 5.643, 13.098], [1.754, 5.605, 10.676], [1.148, 4.896, 9.35], [10.01, 6.546, 12.035], [8.657, 5.817, 12.521], [4.187, 0.811, 5.976], [7.568, 8.087, 6.077], [6.368, 3.982, 8.154], [7.666, 4.291, 5.878], [2.665, 6.104, 17.482], [9.73, 7.758, 7.558], [3.845, 3.686, 11.703], [4.166, 2.169, 8.17], [5.497, 9.89, 11.224], [9.373, 4.705, 7.813], [8.331, 2.303, 12.194], [3.142, 5.059, 11.29], [7.128, 9.581, 13.667], [4.89, 8.663, 6.431], [10.223, 7.648, 13.184], [7.236, 6.651, 12.542], [5.382, 5.835, 9.758], [7.167, 7.188, 11.01], [7.012, 10.095, 10.737], [3.679, 10.112, 8.269], [10.27, 10.38, 7.286], [7.504, 0.179, 9.336], [9.988, 9.17, 8.3], [6.169, 7.696, 6.886], [6.127, 0.39, 8.451], [5.952, 7.341, 9.964], [3.364, 2.505, 13.749], [9.416, 6.224, 5.529], [9.2, 7.764, 6.024], [9.79, 3.414, 10.2], [0.7, 5.468, 11.917], [9.519, 0.538, 19.261], [7.239, 7.973, 13.517], [0.938, 8.292, 10.371], [8.571, 9.499, 8.977], [10.389, 3.931, 8.825], [4.962, 8.439, 10.68], [8.137, 1.638, 9.543], [7.327, 4.044, 10.512], [2.11, 7.182, 10.406], [5.818, 10.017, 12.794], [9.216, 4.729, 6.182], [3.746, 9.859, 6.649], [6.428, 7.874, 8.51], [5.076, 3.48, 6.021], [2.205, 9.547, 6.109], [0.645, 10.102, 5.953], [0.906, 2.618, 6.283], [0.977, 9.071, 8.92], [0.717, 1.18, 5.481], [4.876, 3.382, 10.496], [3.995, 2.358, 6.55], [5.842, 6.102, 6.588], [2.51, 2.918, 6.158], [4.596, 0.791, 8.932], [4.549, 0.562, 10.557], [0.59, 2.769, 7.903], [10.373, 3.712, 5.607], [10.062, 7.381, 10.605], [10.183, 8.895, 5.258], [1.268, 0.47, 13.546], [8.705, 10.073, 13.458], [3.919, 1.017, 13.95], [9.735, 4.672, 22.92], [1.065, 8.909, 14.865], [7.962, 4.569, 19.191], [2.767, 2.936, 15.204], [0.986, 0.537, 23.213], [6.235, 8.445, 24.31], [2.731, 3.199, 24.312], [6.235, 9.919, 22.921], [3.061, 8.81, 19.829], [9.744, 1.996, 20.616], [6.235, 1.947, 22.727], [0.264, 8.139, 18.991], [4.458, 0.821, 21.022], [4.483, 1.902, 24.685], [0.985, 1.907, 24.685], [4.304, 3.446, 20.704], [6.164, 2.156, 20.593], [9.735, 3.201, 24.313], [2.736, 9.922, 22.927], [9.726, 7.145, 20.37], [6.232, 3.197, 24.312], [0.89, 2.38, 17.256], [0.985, 7.155, 24.686], [9.738, 8.45, 24.314], [4.395, 10.1, 19.199], [2.735, 1.949, 22.727], [9.549, 7.497, 16.279], [4.485, 0.535, 23.212], [4.483, 5.784, 23.206], [7.794, 9.863, 19.574], [6.238, 7.195, 22.723], [4.492, 6.166, 20.936], [7.981, 1.902, 24.684], [0.596, 8.479, 17.002], [7.813, 1.905, 16.415], [2.627, 2.068, 20.55], [7.986, 7.152, 24.679], [0.984, 5.788, 23.21], [6.521, 7.228, 20.622], [0.981, 4.349, 24.739], [7.854, 0.756, 21.12], [2.688, 0.26, 16.374], [0.96, 3.279, 20.312], [4.484, 4.343, 24.733], [0.73, 4.068, 18.437], [0.931, 6.333, 21.151], [9.741, 1.951, 22.729], [2.736, 8.448, 24.312], [2.973, 1.019, 18.833], [4.17, 5.472, 17.32], [6.029, 3.478, 18.923], [4.859, 1.891, 16.748], [7.983, 4.345, 24.735], [8.258, 8.494, 21.015], [9.737, 9.922, 22.926], [2.617, 5.835, 19.141], [1.011, 0.899, 21.129], [6.234, 4.669, 22.92], [2.674, 7.156, 20.659], [5.084, 9.769, 17.373], [4.486, 7.15, 24.679], [2.734, 7.199, 22.725], [9.746, 7.201, 22.726], [7.916, 10.086, 17.527], [7.984, 5.784, 23.208], [5.894, 8.981, 20.028], [2.732, 4.671, 22.924], [7.985, 0.534, 23.212], [4.487, 9.592, 24.737], [7.984, 9.594, 24.738], [0.987, 9.597, 24.742], [9.499, 1.286, 17.37], [2.669, 2.653, 12.244], [7.91, 5.08, 17.164], [0.86, 9.382, 11.571], [6.39, 0.524, 16.764], [9.384, 3.039, 18.658], [6.287, 0.855, 19.033], [3.648, 8.729, 14.036], [7.939, 3.207, 20.721], [7.278, 3.403, 14.017], [2.971, 2.057, 16.975], [6.654, 10.25, 15.072], [7.95, 7.635, 18.827], [0.034, 10.305, 16.736], [7.925, 6.942, 17.03], [8.041, 5.861, 20.984], [4.574, 4.707, 19.206], [2.702, 10.14, 14.568], [1.418, 5.244, 16.953], [2.983, 3.436, 18.468], [9.82, 5.479, 19.117], [2.487, 7.612, 16.99], [6.482, 7.402, 16.115], [4.517, 6.537, 14.756], [0.037, 9.513, 13.324], [6.154, 5.863, 19.146]]}, "structure_after_r2SCAN": {"cell_angstrom": [10.5, 10.5, 30.0], "elements": "Si Si Si O O Si O Si O O O O O Si O Si O Si O O O Si O O Si O O O O O Si Si Si O Si Si O Si O O O O Si O Si O O O O O Si Si O O O Si Si O O O Si O O Si O O O O O O O O O O Hf O Hf Hf Hf O O Hf O O O O O O Hf Hf O Hf Hf O O Hf Hf O O Hf Hf Hf O O O Hf O Hf O Hf Hf O O O O O Hf O O Hf O O O O O O O O O O Hf O O O O O Hf O O Hf O O O Hf O O O Ta O O O O Ba Ta O O O Ta O Ta Ta O O O O O Ba Ta O", "tags": "0111111110000101010111011111001000110011111001111100000000010000100101112111222211211221122121221212212121112212111211221111212112112221212222211111111111111111111111111", "positions_angstrom": [[6.223, 4.49, 6.626], [5.974, 4.319, 9.696], [8.375, 2.777, 10.699], [4.527, 3.579, 13.258], [6.109, 5.672, 13.052], [1.738, 5.604, 10.694], [1.144, 4.901, 9.361], [9.982, 6.544, 12.028], [8.624, 5.83, 12.533], [4.187, 0.811, 5.976], [7.568, 8.087, 6.077], [6.368, 3.982, 8.154], [7.666, 4.291, 5.878], [2.511, 6.18, 17.45], [9.73, 7.758, 7.558], [3.836, 3.676, 11.703], [4.166, 2.169, 8.17], [5.479, 9.884, 11.209], [9.373, 4.705, 7.813], [8.346, 2.287, 12.19], [3.124, 5.056, 11.319], [7.068, 9.586, 13.673], [4.89, 8.663, 6.431], [10.211, 7.655, 13.166], [7.204, 6.677, 12.534], [5.377, 5.831, 9.767], [7.165, 7.209, 11.003], [6.999, 10.095, 10.738], [3.679, 10.112, 8.269], [10.27, 10.38, 7.286], [7.501, 0.176, 9.336], [9.988, 9.17, 8.3], [6.169, 7.696, 6.886], [6.127, 0.39, 8.451], [5.948, 7.338, 9.956], [3.324, 2.491, 13.737], [9.416, 6.224, 5.529], [9.2, 7.764, 6.024], [9.776, 3.423, 10.196], [0.676, 5.466, 11.934], [9.373, 0.624, 19.249], [7.221, 7.982, 13.52], [0.909, 8.293, 10.368], [8.571, 9.499, 8.977], [10.389, 3.931, 8.825], [4.946, 8.434, 10.661], [8.133, 1.635, 9.543], [7.31, 4.028, 10.529], [2.088, 7.191, 10.461], [5.763, 10.0, 12.784], [9.216, 4.729, 6.182], [3.746, 9.859, 6.649], [6.428, 7.874, 8.51], [5.076, 3.48, 6.021], [2.205, 9.547, 6.109], [0.645, 10.102, 5.953], [0.906, 2.618, 6.283], [0.977, 9.071, 8.92], [0.717, 1.18, 5.481], [4.86, 3.38, 10.492], [3.995, 2.358, 6.55], [5.842, 6.102, 6.588], [2.51, 2.918, 6.158], [4.596, 0.791, 8.932], [4.543, 0.569, 10.552], [0.59, 2.769, 7.903], [10.373, 3.712, 5.607], [10.045, 7.356, 10.59], [10.183, 8.895, 5.258], [1.232, 0.462, 13.522], [8.637, 10.097, 13.456], [3.861, 1.003, 13.98], [9.566, 4.809, 22.892], [0.966, 8.942, 14.869], [7.794, 4.66, 19.166], [2.654, 2.956, 15.152], [0.818, 0.674, 23.185], [6.066, 8.582, 24.282], [2.562, 3.336, 24.285], [6.066, 10.056, 22.893], [2.915, 8.912, 19.82], [9.583, 2.097, 20.578], [6.066, 2.084, 22.7], [0.107, 8.21, 18.956], [4.295, 0.939, 20.988], [4.314, 2.039, 24.658], [0.816, 2.044, 24.658], [4.128, 3.562, 20.684], [6.006, 2.254, 20.56], [9.566, 3.338, 24.285], [2.568, 10.059, 22.899], [9.564, 7.236, 20.334], [6.063, 3.334, 24.284], [0.727, 2.458, 17.213], [0.816, 7.292, 24.658], [9.569, 8.587, 24.286], [4.244, 10.194, 19.168], [2.566, 2.086, 22.699], [9.347, 7.582, 16.255], [4.316, 0.672, 23.184], [4.314, 5.921, 23.178], [7.634, 9.966, 19.558], [6.069, 7.332, 22.696], [4.321, 6.277, 20.905], [7.812, 2.039, 24.656], [0.426, 8.531, 16.955], [7.666, 1.974, 16.367], [2.465, 2.171, 20.508], [7.817, 7.289, 24.651], [0.815, 5.926, 23.182], [6.348, 7.337, 20.581], [0.812, 4.486, 24.711], [7.682, 0.868, 21.094], [2.533, 0.306, 16.394], [0.79, 3.374, 20.265], [4.315, 4.48, 24.706], [0.551, 4.152, 18.396], [0.765, 6.435, 21.125], [9.572, 2.088, 22.701], [2.567, 8.585, 24.284], [2.804, 1.098, 18.813], [4.002, 5.518, 17.284], [5.87, 3.576, 18.913], [4.697, 1.949, 16.742], [7.814, 4.482, 24.707], [8.102, 8.59, 20.975], [9.568, 10.059, 22.898], [2.46, 5.92, 19.109], [0.849, 1.016, 21.105], [6.065, 4.806, 22.892], [2.505, 7.257, 20.622], [4.965, 9.824, 17.357], [4.318, 7.287, 24.651], [2.565, 7.336, 22.698], [9.577, 7.338, 22.699], [7.762, 10.186, 17.523], [7.815, 5.921, 23.18], [5.735, 9.107, 20.038], [2.563, 4.808, 22.896], [7.816, 0.671, 23.185], [4.318, 9.729, 24.709], [7.815, 9.731, 24.71], [0.818, 9.734, 24.715], [9.341, 1.348, 17.343], [2.665, 2.63, 12.219], [7.752, 5.168, 17.141], [0.766, 9.41, 11.539], [6.237, 0.6, 16.723], [9.208, 3.118, 18.622], [6.126, 0.964, 18.997], [3.561, 8.717, 14.07], [7.782, 3.315, 20.699], [7.335, 3.508, 13.977], [2.802, 2.11, 16.954], [6.575, 10.261, 15.07], [7.746, 7.735, 18.794], [-0.138, 10.356, 16.717], [7.719, 7.024, 17.002], [7.864, 5.972, 20.952], [4.409, 4.806, 19.185], [2.624, 10.136, 14.596], [1.251, 5.333, 16.922], [2.812, 3.5, 18.457], [9.65, 5.561, 19.097], [2.345, 7.693, 16.976], [6.277, 7.415, 16.05], [4.353, 6.455, 14.662], [-0.038, 9.532, 13.293], [5.975, 5.969, 19.099]]}, "run_times": ["melt and quench of 2 cells with the learned potential PET-MAD, 64 runs (169 atoms): 2,035 to 5,130 s each on 4 vCPUs (AMD EPYC, Intel Xeon).", "r²SCAN relaxation, 128 runs (169 atoms): 124 to 1,449 s each on 16 vCPUs (AMD EPYC, Intel Xeon).", "HSE06 single point, 4 runs (169 atoms): 440 to 736 s each on 16 vCPUs (AMD EPYC, Intel Xeon)."]}